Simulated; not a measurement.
{"series": "Ru(C6H6)* + O* → Ru(cyclo[CCHCHCHCHCH])* + OH* (C6H6 is benzene, C6H6), on the clean faces of conductors", "what_changes": "the face", "about": "These values are gathered from the members' own records, and the series may have further members that aren't given here. A pair of members is compared in the methods that have both. The methods disagree on it if two put it in opposite orders, each by more than any stated margin, and it's otherwise too close to tell if one is within that margin. Signs are counted likewise. A percentage is null where the mean size is within the margin. Agreement between methods doesn't show that they're right.", "quantities": [{"quantity": "the reaction's energy, in eV", "methods_and_checks": ["Plane-wave PAW DFT. rev-vdW-DF2 made the structures and vibrations, from starts that learned potentials proposed, and r²SCAN+rVV10, optB88-vdW and RPBE are single points on those structures. optB88-vdW is close kin to rev-vdW-DF2, so their agreement shows little, and RPBE has no dispersion, so it binds large fragments too weakly. A star marks what is adsorbed. Each fragment is alone in its cell on a clean face, where a film that grows is crowded and rough. Energies are electronic, with no zero-point energy unless they say so. Against 9 binding energies of H, O and small molecules on Ru, Rh and Ir, derived from measurements, the mean absolute error was 0.33 eV (29% of the mean size) in rev-vdW-DF2, 0.49 (43%) in r²SCAN+rVV10, 0.33 (29%) in optB88-vdW and 0.29 (25%) in RPBE. In rev-vdW-DF2, all of them were too strong. RPBE's error is mostly that of NH₃ and two alkanes, which it binds too weakly or not at all. In rev-vdW-DF2, 7 differences between them of over 0.2 eV (0.61 on average) were 25% off, and 100% had the right sign. So rev-vdW-DF2 missed our pass mark (0.2 eV and 25%, with differences under 50% off and 85% right in sign). Trends between faces are barely tested. No measured case had a halogen, a precursor or a large ligand, or was on Mo or a compound. In all 26 whole reactions that were checked against tabulated enthalpies (of metal halides, carbonyls and RuO₄), all four methods put the way from the gaseous precursor to the film too far uphill, by a mean 1.6 to 1.9 eV a molecule (47% to 57% of the mean size). Their spread doesn't show this error, and how it's shared among the steps is unknown."], "members": [{"member": "Ru(0001)", "note": "Ru(cyclo[CCHCHCHCHCH])* has a ring that lies on the slab, and holds its Ru by only one carbon, so it's well on the way to splitting.", "rev-vdW-DF2": 0.51, "r²SCAN+rVV10": 0.47, "optB88-vdW": 0.7, "RPBE": 1.26}, {"member": "Ru(10-11)", "note": "Ru(C6H6)* has a ring that lies on the slab, and holds its Ru by only one carbon, so it's well on the way to splitting. Ru(cyclo[CCHCHCHCHCH])* has a ring that lies on the slab, and holds its Ru by only one carbon, so it's well on the way to splitting.", "rev-vdW-DF2": 0.28, "r²SCAN+rVV10": 0.22, "optB88-vdW": 0.24, "RPBE": 0.23}, {"member": "Ru(10-15)", "note": "Ru(cyclo[CCHCHCHCHCH])* has a ring that lies on the slab, and holds its Ru by only one carbon, so it's well on the way to splitting.", "rev-vdW-DF2": 0.42, "r²SCAN+rVV10": 0.36, "optB88-vdW": 0.49, "RPBE": 0.6}], "agreement": {"margin": 0.05, "all methods but RPBE": {"on_each_member's_sign": {"agree": 3, "disagree": 0}, "on_each_pair's_order": {"agree": 3, "disagree": 0}}, "all methods": {"on_each_member's_sign": {"agree": 3, "disagree": 0}, "on_each_pair's_order": {"agree": 3, "disagree": 0}}, "r²SCAN+rVV10 against rev-vdW-DF2": {"on_each_member's_sign": {"agree": 3, "disagree": 0}, "on_each_pair's_order": {"agree": 3, "disagree": 0}, "mean_difference": -0.0533, "mean_absolute_difference_as_percent_of_the_mean_size": 13.2, "mean_absolute_difference_in_changes_between_members_as_percent_of_their_mean_size": 8.7}, "optB88-vdW against rev-vdW-DF2": {"on_each_member's_sign": {"agree": 3, "disagree": 0}, "on_each_pair's_order": {"agree": 3, "disagree": 0}, "mean_difference": 0.0733, "mean_absolute_difference_as_percent_of_the_mean_size": 24.8, "mean_absolute_difference_in_changes_between_members_as_percent_of_their_mean_size": 100.0}, "RPBE against rev-vdW-DF2": {"on_each_member's_sign": {"agree": 3, "disagree": 0}, "on_each_pair's_order": {"agree": 3, "disagree": 0}, "mean_difference": 0.293, "mean_absolute_difference_as_percent_of_the_mean_size": 81.0, "mean_absolute_difference_in_changes_between_members_as_percent_of_their_mean_size": 347.8}}}, {"quantity": "the barrier, as the rise from the reactants to the highest of them, the top and the products, in eV", "methods_and_checks": ["Plane-wave PAW DFT. rev-vdW-DF2 made the structures and vibrations, from starts that learned potentials proposed, and r²SCAN+rVV10, optB88-vdW and RPBE are single points on those structures. optB88-vdW is close kin to rev-vdW-DF2, so their agreement shows little, and RPBE has no dispersion, so it binds large fragments too weakly. A star marks what is adsorbed. Each fragment is alone in its cell on a clean face, where a film that grows is crowded and rough. Energies are electronic, with no zero-point energy unless they say so. Against 15 barriers of small molecules on Ru, Rh, Ir and NiAl, derived from measurements (three are those of functionals that match molecular beams, one of them RPBE), the mean absolute error was 0.41 eV (46% of the mean size) in rev-vdW-DF2, 0.50 (55%) in r²SCAN+rVV10, 0.35 (39%) in optB88-vdW and 0.16 (18%) in RPBE. On average rev-vdW-DF2 put the 7 from the gas 0.56 eV (77%) too low, the 5 splittings on the surface 0.29 eV (31%) too low and the 3 recombinations 0.28 eV (22%) too high. In rev-vdW-DF2, 29 differences between them of over 0.2 eV (0.87 on average) were 58% off, and 86% had the right sign. So rev-vdW-DF2 missed our pass mark (0.2 eV and 25%, with differences under 50% off and 85% right in sign). RPBE met it. Trends between faces are barely tested. No measured case had a halogen, a precursor or a large ligand, or was on Mo or a silicide. In all 26 whole reactions that were checked against tabulated enthalpies (of metal halides, carbonyls and RuO₄), all four methods put the way from the gaseous precursor to the film too far uphill, by a mean 1.6 to 1.9 eV a molecule (47% to 57% of the mean size). Their spread doesn't show this error, and how it's shared among the steps is unknown."], "members": [{"member": "Ru(0001)", "note": "Ru(cyclo[CCHCHCHCHCH])* has a ring that lies on the slab, and holds its Ru by only one carbon, so it's well on the way to splitting.", "rev-vdW-DF2": 1.83, "r²SCAN+rVV10": 1.92, "optB88-vdW": 1.93, "RPBE": 2.03}, {"member": "Ru(10-11)", "note": "Ru(C6H6)* has a ring that lies on the slab, and holds its Ru by only one carbon, so it's well on the way to splitting. Ru(cyclo[CCHCHCHCHCH])* has a ring that lies on the slab, and holds its Ru by only one carbon, so it's well on the way to splitting.", "rev-vdW-DF2": 1.62, "r²SCAN+rVV10": 1.69, "optB88-vdW": 1.58, "RPBE": 1.46}, {"member": "Ru(10-15)", "note": "Ru(cyclo[CCHCHCHCHCH])* has a ring that lies on the slab, and holds its Ru by only one carbon, so it's well on the way to splitting.", "rev-vdW-DF2": 1.78, "r²SCAN+rVV10": 1.82, "optB88-vdW": 1.83, "RPBE": 1.8}], "agreement": {"margin": 0.05, "all methods but RPBE": {"on_each_member's_sign": {"agree": 3, "disagree": 0}, "on_each_pair's_order": {"agree": 2, "disagree": 0, "too_close_to_tell": 1}}, "all methods": {"on_each_member's_sign": {"agree": 3, "disagree": 0}, "on_each_pair's_order": {"agree": 2, "disagree": 0, "too_close_to_tell": 1}}, "r²SCAN+rVV10 against rev-vdW-DF2": {"on_each_member's_sign": {"agree": 3, "disagree": 0}, "on_each_pair's_order": {"agree": 2, "disagree": 0, "too_close_to_tell": 1}, "mean_difference": 0.0667, "mean_absolute_difference_as_percent_of_the_mean_size": 3.8, "mean_absolute_difference_in_changes_between_members_as_percent_of_their_mean_size": 23.8}, "optB88-vdW against rev-vdW-DF2": {"on_each_member's_sign": {"agree": 3, "disagree": 0}, "on_each_pair's_order": {"agree": 2, "disagree": 0, "too_close_to_tell": 1}, "mean_difference": 0.0367, "mean_absolute_difference_as_percent_of_the_mean_size": 3.6, "mean_absolute_difference_in_changes_between_members_as_percent_of_their_mean_size": 66.7}, "RPBE against rev-vdW-DF2": {"on_each_member's_sign": {"agree": 3, "disagree": 0}, "on_each_pair's_order": {"agree": 2, "disagree": 0, "too_close_to_tell": 1}, "mean_difference": 0.02, "mean_absolute_difference_as_percent_of_the_mean_size": 7.3, "mean_absolute_difference_in_changes_between_members_as_percent_of_their_mean_size": 171.4}}}]}